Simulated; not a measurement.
{"formula": "Cs2LiInSb2", "space_group": "Ibam", "property": "Mössbauer parameters", "of": {"nucleus": "121Sb"}, "method": {"name": "r²SCAN+rVV10", "program": "dft", "known_error": "In our tests its isomer shifts missed 16 measured ones by 0.5 mm/s on average, and its quadrupole couplings missed 83 measured ones of various elements, three of them Sb's, by 10% in the median."}, "notes": ["The parameters are for atoms at rest. Velocities are for the γ ray of 37.13 keV. The coupling is eQVzz, for the ground level's tabulated quadrupole moment Q of −543 mb (Stone, IAEA, INDC(NDS)-0833, 2021).", "The isomer shift is against InSb, from the density at the nucleus by a straight line that is fitted to the measured shifts of 16 sites. In our tests that line put InSb itself at +0.47 mm/s, and not at zero. How well it ranks similar crystals hasn't been tested.", "Spin–orbit coupling is left out, which can move the gradients at and beside In and Sb. In our tests it moved some heavy elements' by next to nothing, and Bi's in Bi₂Se₃ by over half.", "The remaining notes are on the crystal's structure and ground state.", "Without spin–orbit coupling, a narrow gap in r²SCAN+rVV10 of a compound of Sb, Te, Hg or Tl can be too wide as well as too narrow.", "With spin–orbit coupling a gap in r²SCAN+rVV10 is usually too narrow, so it needn't be nearer the real one than the gap without."], "structure": {"cell": {"a": 7.05, "b": 17.342, "c": 7.106}, "sites": [["Cs", "8j", 0.2389, 0.1738, 0], ["Li", "4a", 0, 0, 0.25], ["In", "4b", 0.5, 0, 0.25], ["Sb", "8j", 0.2388, 0.4096, 0]], "relaxed_in": "r²SCAN+rVV10", "starting_structure": "a calculated one from the Alexandria database"}, "values": {"sites": {"Sb": {"isomer_shift_mm_per_s": 0.51, "quadrupole_coupling_mm_per_s": 9.38, "Vzz_1e21_V_per_m2": -21.4, "asymmetry": 0.05, "Vzz_axis": "at 89° to its shortest bond (to In)"}}}, "ground_state": {"method": "r²SCAN+rVV10", "program": "dft", "energy_above_hull_meV_per_atom": 0, "magnetic_order": "none"}, "notes_on_the_results": {"notes": ["By Löwdin's projections, Sb's valence shell holds 1.56 s and 3.88 p electrons, of which the p orbital along the axis of Vzz holds 1.50 electrons, and the two across it 1.19 each on average. These counts move charge from anions to cations, so they compare only between sites with like neighbours, and to about 0.03 electron. In our tests such counts followed large changes of a gradient, but not always those of about 10%. In a few test crystals an s electron was worth about −19 mm/s of shift, and a p electron +1."]}, "run_times": {"this_property": ["r²SCAN+rVV10 single point with electric field gradients (12 atoms, 120 k-points): 19 s on 4 vCPUs (AMD EPYC).", "r²SCAN+rVV10 single point (12 atoms, 120 k-points): 26 s on 4 vCPUs (AMD EPYC).", "Together these used 3.0 vCPU-minutes."]}}